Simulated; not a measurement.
{"material": "amorphous SiO₂/largely crystalline HfO₂ with an oxide layer of 75% In and 25% Lu", "family": "dipole layers between amorphous silica and largely crystalline hafnia", "design": {"dopant": "In", "codopant": "Lu", "share": 25}, "added_cations_1e14_per_cm2": {"In": 5.44, "Lu": 1.81}, "method": "Learned potentials made this structure. NEP89 quenched the two films, and PET-MAD relaxed them, and then, with every mass set to 25 u, melted the middle of the stack at 5000 K, held it at 3200 K for 4.5 ps, cooled it to 1400 K in 9 ps and then to 100 K, and relaxed it. r²SCAN at 500 eV (PAW, Γ point, dipole correction) then relaxed it for up to 12 steps, towards 0.12 eV/Å. Atoms tagged 0 stayed where the potentials put them, and those tagged 2 moved as one body. The undoped stacks' and crystalline oxides' values were calculated beforehand in the DFT code, with the same PAW files. A threshold shift is the vacuum step of a blank, which is the same stack with a layer of HfO₂, less this stack's.", "check_against_measurements": "This method missed its check: for six elements, differences between mean shifts were 0.32 V off, where 0.25 was allowed and predicting no change gives 0.44. That supports a large change's direction, and not its size. The other quantities are unchecked. No measured shift was compared for In. No measured shift was compared for Lu.", "limits": "There is no silicon channel, gate metal or fixed charge, and the layer was put at the interface by hand. The potentials have no explicit long-range electrostatics. PET-MAD's energies favour large dipoles more than r²SCAN's do, so it probably exaggerates differences between layers. The slab's free faces can set its gap. The melt's height is fixed by an assumed volume for each oxide, which the added thickness mostly repeats.", "note": "This is one small glass. Its step scatters from glass to glass by 0.6 to 1.2 V, depending on the layer, so only the mean of many is a prediction. A state's shares are as the DFT code divides it among the atoms, and another division would give other shares.", "zero_of_the_shifts": "The blank only adds HfO₂ to HfO₂, which should shift nothing, yet its vacuum step lies 0.26 ± 0.05 V from that of the stack with no layer, for an unknown cause. So the zero of these shifts is unsure by about that much, and those from the blank were mostly more negative than the measured ones. This layer's mean shift is negative from the blank and positive from the stack with no layer, so the calculation doesn't show which way it moves a threshold.", "threshold_shift_of_all_cells_V": {"mean": -0.205, "standard_error": 0.072, "cells": 127, "mean_from_the_stack_with_no_layer": 0.057}, "r2SCAN": {"vacuum_step_hafnia_less_silica_eV": -1.406, "slab_gap_eV": 2.976, "highest_filled_state_shares": {"O": 0.94, "Si": 0.0, "Hf": 0.01, "In": 0.03, "Lu": 0.01}, "lowest_empty_state_shares": {"O": 0.56, "Si": 0.03, "Hf": 0.07, "In": 0.33, "Lu": 0.01}, "threshold_shift_V": -0.29, "largest_force_left_eV_per_angstrom": 0.235, "dopants": {"In": {"effective_coordination_number": 5.1, "oxygen_bond_angstrom": 2.173, "share_of_its_oxygens_on_Si": 0.35, "share_of_its_oxygens_on_Hf": 0.61}, "Lu": {"effective_coordination_number": 5.63, "oxygen_bond_angstrom": 2.228, "share_of_its_oxygens_on_Si": 0.75, "share_of_its_oxygens_on_Hf": 0.17}}, "Si_O_Si_bridges": 42, "oxygens_on_one_Si": 12, "O_O_bonds": 0}, "structure_from_the_learned_potentials": {"cell_angstrom": [10.5, 10.5, 29.0], "elements": "O O O O O Si Si O O O O O O O Si O O Si O O O Si Si Si Si O O Si O O O Si O Si O O O O O O O Si O O O Si O Si O O Si Si O O Si O Si O O Si Si O O O Si O Si O O Si O Si O O O O Hf Hf O Hf Hf O O O O O O O O Hf O O Hf Hf O Hf O Hf Hf O O O Hf O Hf Hf O Hf O Hf O O O O Hf O Hf Hf O Hf O Hf O Hf O O O O O O O O O O O O O O O Hf Hf Hf O O O O O O In In Lu O In O In O O In In O Lu O O O", "tags": "00010000110000011110000101110100111110010010011010111110110100111001111021121221221111122221212221111121122211212212122211121112221211222121211211111111111111111111", "positions_angstrom": [[8.595, 2.858, 5.205], [7.49, 2.323, 7.515], [4.572, 2.184, 7.799], [5.258, 6.411, 11.353], [8.938, 7.068, 8.456], [7.246, 3.088, 6.106], [4.482, 1.883, 6.21], [7.182, 4.684, 6.388], [3.976, 4.597, 12.613], [2.951, 0.996, 9.512], [0.291, 10.341, 7.869], [3.583, 8.041, 5.753], [9.866, 8.601, 6.163], [5.073, 6.066, 6.317], [10.054, 2.414, 5.807], [2.605, 6.439, 11.601], [2.939, 8.554, 13.318], [4.506, 1.624, 9.326], [4.975, 2.473, 10.579], [5.875, 2.416, 5.526], [7.478, 7.368, 6.354], [3.532, 6.531, 6.357], [8.811, 2.454, 8.437], [10.402, 8.956, 11.597], [6.568, 6.095, 6.891], [8.711, 3.734, 9.441], [3.365, 9.127, 10.703], [3.177, 8.687, 14.969], [2.935, 6.519, 7.877], [3.607, 4.878, 9.793], [10.207, 0.818, 5.469], [3.209, 9.513, 6.34], [1.289, 2.721, 13.179], [2.782, 9.698, 12.122], [6.931, 7.388, 13.258], [3.86, 2.349, 14.946], [9.004, 1.149, 9.36], [2.65, 5.409, 5.543], [6.499, 6.269, 8.512], [9.313, 9.404, 12.696], [4.184, 0.282, 5.965], [2.167, 3.931, 6.084], [1.132, 5.668, 9.786], [8.343, 9.506, 7.982], [10.048, 2.59, 7.417], [7.692, 6.792, 9.466], [8.532, 1.208, 13.658], [9.527, 10.202, 8.879], [7.793, 5.72, 10.821], [0.786, 3.398, 5.381], [3.898, 5.506, 11.25], [6.696, 6.992, 11.754], [9.877, 9.321, 10.134], [5.138, 0.063, 9.265], [0.899, 5.945, 11.486], [2.064, 4.099, 7.718], [3.599, 9.991, 9.34], [0.562, 4.425, 18.232], [1.741, 9.798, 5.745], [8.764, 4.279, 10.958], [8.673, 8.107, 7.187], [3.147, 9.31, 7.943], [0.119, 7.382, 11.564], [1.188, 9.865, 11.937], [9.229, 10.308, 14.025], [3.262, 2.797, 5.679], [2.335, 5.307, 8.789], [7.2, 7.949, 10.517], [8.404, 9.413, 15.109], [7.83, 2.681, 13.511], [3.378, 0.562, 12.72], [0.245, 10.005, 6.279], [3.937, 2.695, 23.729], [5.135, 2.739, 20.131], [0.064, 7.83, 17.789], [1.495, 2.694, 23.789], [6.398, 2.581, 18.543], [2.644, 4.444, 23.364], [9.144, 7.944, 21.775], [9.346, 0.748, 19.568], [0.056, 6.193, 22.265], [9.185, 9.699, 23.725], [8.205, 3.45, 18.22], [0.049, 0.865, 17.923], [5.101, 6.227, 20.133], [5.129, 9.681, 20.144], [5.164, 4.519, 18.23], [9.184, 2.698, 23.727], [6.743, 2.696, 23.782], [2.643, 0.944, 23.362], [6.424, 0.946, 21.964], [2.054, 7.697, 15.564], [7.89, 4.445, 23.356], [1.233, 2.475, 17.917], [1.495, 9.692, 23.788], [0.058, 2.696, 22.259], [9.147, 0.952, 21.771], [6.304, 6.449, 18.295], [3.663, 0.895, 19.611], [8.307, 5.917, 18.58], [2.609, 2.875, 19.543], [0.152, 10.471, 14.872], [2.644, 7.942, 23.365], [7.4, 0.986, 19.289], [3.74, 4.573, 19.677], [5.306, 6.196, 22.255], [6.42, 4.446, 21.965], [7.891, 7.945, 23.357], [8.612, 9.65, 18.209], [4.514, 0.996, 16.319], [3.896, 0.946, 21.777], [1.058, 5.64, 13.2], [6.744, 6.196, 23.78], [3.937, 9.698, 23.734], [9.248, 7.872, 19.453], [3.895, 7.95, 21.778], [3.68, 8.047, 19.673], [7.893, 0.946, 23.354], [1.172, 0.945, 21.973], [0.059, 9.693, 22.258], [10.326, 6.256, 20.179], [9.55, 4.507, 19.516], [2.945, 1.378, 17.6], [5.306, 2.696, 22.256], [6.251, 2.615, 13.676], [8.628, 3.651, 14.573], [10.246, 2.594, 20.022], [1.17, 4.446, 21.978], [1.497, 6.193, 23.795], [3.94, 6.196, 23.731], [10.21, 9.576, 20.201], [6.745, 9.696, 23.783], [4.615, 7.925, 15.035], [2.624, 9.71, 19.485], [9.142, 4.452, 21.772], [3.893, 4.45, 21.775], [9.185, 6.195, 23.736], [7.222, 7.982, 19.508], [1.172, 7.94, 21.976], [6.512, 9.556, 18.377], [5.306, 9.697, 22.259], [6.604, 8.356, 15.21], [1.031, 2.707, 15.998], [6.422, 7.947, 21.966], [4.94, 8.044, 18.131], [5.909, 2.527, 16.604], [8.11, 3.272, 12.001], [2.983, 5.165, 15.788], [1.867, 1.353, 14.513], [0.299, 4.042, 14.377], [2.88, 6.19, 13.899], [3.088, 10.221, 15.437], [1.356, 6.215, 17.095], [10.243, 5.474, 15.853], [4.786, 4.186, 15.955], [5.938, 10.021, 16.187], [5.201, 0.783, 18.28], [10.125, 9.552, 16.724], [8.4, 4.755, 16.407], [10.152, 4.798, 11.485], [4.43, 2.472, 12.633], [6.458, 5.507, 16.236], [7.145, 7.833, 16.969], [2.736, 6.248, 18.951]]}, "structure_after_r2SCAN": {"cell_angstrom": [10.5, 10.5, 29.0], "elements": "O O O O O Si Si O O O O O O O Si O O Si O O O Si Si Si Si O O Si O O O Si O Si O O O O O O O Si O O O Si O Si O O Si Si O O Si O Si O O Si Si O O O Si O Si O O Si O Si O O O O Hf Hf O Hf Hf O O O O O O O O Hf O O Hf Hf O Hf O Hf Hf O O O Hf O Hf Hf O Hf O Hf O O O O Hf O Hf Hf O Hf O Hf O Hf O O O O O O O O O O O O O O O Hf Hf Hf O O O O O O In In Lu O In O In O O In In O Lu O O O", "tags": "00010000110000011110000101110100111110010010011010111110110100111001111021121221221111122221212221111121122211212212122211121112221211222121211211111111111111111111", "positions_angstrom": [[8.595, 2.858, 5.205], [7.49, 2.323, 7.515], [4.572, 2.184, 7.799], [5.261, 6.447, 11.256], [8.938, 7.068, 8.456], [7.246, 3.088, 6.106], [4.482, 1.883, 6.21], [7.182, 4.684, 6.388], [4.082, 4.572, 12.473], [2.986, 0.953, 9.546], [0.291, 10.341, 7.869], [3.583, 8.041, 5.753], [9.866, 8.601, 6.163], [5.073, 6.066, 6.317], [10.054, 2.414, 5.807], [2.62, 6.394, 11.507], [2.972, 8.342, 13.224], [4.53, 1.592, 9.312], [4.991, 2.432, 10.568], [5.875, 2.416, 5.526], [7.478, 7.368, 6.354], [3.532, 6.531, 6.357], [8.811, 2.454, 8.437], [10.402, 8.872, 11.529], [6.568, 6.095, 6.891], [8.716, 3.755, 9.395], [3.404, 9.001, 10.619], [3.268, 8.439, 14.857], [2.935, 6.519, 7.877], [3.634, 4.844, 9.717], [10.207, 0.818, 5.469], [3.209, 9.513, 6.34], [1.813, 2.63, 13.034], [2.816, 9.49, 12.053], [7.038, 7.15, 13.192], [3.99, 2.03, 14.789], [9.013, 1.149, 9.373], [2.65, 5.409, 5.543], [6.499, 6.269, 8.512], [9.245, 9.441, 12.497], [4.184, 0.282, 5.965], [2.167, 3.931, 6.084], [1.106, 5.608, 9.769], [8.343, 9.506, 7.982], [10.048, 2.59, 7.417], [7.707, 6.771, 9.445], [8.27, 1.075, 13.63], [9.527, 10.202, 8.879], [7.781, 5.657, 10.789], [0.786, 3.398, 5.381], [3.932, 5.51, 11.146], [6.736, 6.879, 11.682], [9.96, 9.231, 10.041], [5.168, 0.038, 9.232], [0.912, 5.873, 11.461], [2.064, 4.099, 7.718], [3.637, 9.956, 9.328], [0.71, 4.121, 18.009], [1.741, 9.798, 5.745], [8.752, 4.218, 10.933], [8.673, 8.107, 7.187], [3.147, 9.31, 7.943], [0.086, 7.29, 11.592], [1.223, 9.714, 11.91], [9.141, 10.229, 13.894], [3.262, 2.797, 5.679], [2.335, 5.307, 8.789], [7.255, 7.911, 10.516], [8.458, 9.191, 14.947], [7.784, 2.641, 13.44], [3.442, 0.334, 12.652], [0.245, 10.005, 6.279], [4.083, 2.363, 23.476], [5.28, 2.424, 19.893], [0.183, 7.548, 17.552], [1.641, 2.362, 23.536], [6.56, 2.284, 18.291], [2.791, 4.111, 23.11], [9.291, 7.611, 21.522], [9.483, 0.43, 19.324], [0.202, 5.861, 22.012], [9.332, 9.366, 23.472], [8.372, 3.141, 18.004], [0.189, 0.553, 17.677], [5.254, 5.902, 19.89], [5.277, 9.341, 19.902], [5.391, 4.182, 18.003], [9.331, 2.366, 23.474], [6.89, 2.364, 23.529], [2.79, 0.611, 23.109], [6.571, 0.614, 21.711], [2.17, 7.442, 15.477], [8.037, 4.113, 23.103], [1.353, 2.174, 17.697], [1.641, 9.36, 23.535], [0.204, 2.363, 22.006], [9.293, 0.62, 21.518], [6.45, 6.134, 18.059], [3.795, 0.596, 19.382], [8.48, 5.612, 18.334], [2.755, 2.579, 19.312], [0.109, 10.397, 14.658], [2.79, 7.61, 23.112], [7.541, 0.68, 19.06], [3.937, 4.236, 19.416], [5.452, 5.864, 22.002], [6.566, 4.114, 21.712], [8.037, 7.612, 23.104], [8.746, 9.352, 17.986], [4.63, 0.699, 16.146], [4.043, 0.614, 21.524], [1.161, 5.472, 13.11], [6.89, 5.864, 23.527], [4.084, 9.366, 23.481], [9.388, 7.558, 19.213], [4.042, 7.617, 21.525], [3.833, 7.732, 19.428], [8.04, 0.614, 23.101], [1.319, 0.612, 21.72], [0.206, 9.361, 22.005], [10.476, 5.941, 19.934], [9.706, 4.186, 19.294], [3.057, 1.094, 17.397], [5.453, 2.363, 22.003], [6.208, 2.901, 13.637], [8.8, 3.479, 14.412], [10.417, 2.266, 19.768], [1.317, 4.114, 21.724], [1.643, 5.861, 23.542], [4.086, 5.864, 23.478], [10.356, 9.261, 19.952], [6.891, 9.364, 23.53], [4.692, 7.653, 14.85], [2.786, 9.394, 19.228], [9.288, 4.119, 21.519], [4.039, 4.117, 21.522], [9.332, 5.863, 23.483], [7.369, 7.667, 19.286], [1.319, 7.608, 21.723], [6.654, 9.254, 18.169], [5.452, 9.364, 22.006], [6.695, 8.062, 15.069], [1.114, 2.433, 15.765], [6.568, 7.614, 21.713], [5.09, 7.709, 17.885], [6.104, 2.164, 16.37], [8.101, 3.13, 11.9], [3.269, 4.851, 15.6], [1.96, 1.074, 14.341], [0.496, 3.804, 14.174], [3.03, 5.978, 13.833], [3.142, 9.956, 15.33], [1.525, 5.927, 16.948], [10.468, 5.233, 15.658], [5.117, 3.848, 15.541], [6.018, 9.706, 16.02], [5.329, 0.486, 18.08], [10.231, 9.267, 16.478], [8.622, 4.579, 16.252], [10.138, 4.71, 11.488], [4.188, 2.412, 12.548], [6.65, 5.259, 16.018], [7.334, 7.542, 16.783], [2.902, 5.932, 18.715]]}, "run_times": ["melt and quench of 2 cells with the learned potential PET-MAD, 64 runs (164 atoms): 2,206 to 5,253 s each on 4 vCPUs (AMD EPYC, Intel Xeon).", "r²SCAN relaxation, 128 runs (164 atoms): 121 to 874 s each on 16 vCPUs (AMD EPYC, Intel Xeon).", "HSE06 single point, 4 runs (164 atoms): 380 to 559 s each on 16 vCPUs (AMD EPYC)."]}